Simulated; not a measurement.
{"formula": "SrPtAuAl2", "space_group": "P4/nmm", "property": "relaxed structure and formation energy", "method": {"name": "r²SCAN", "program": "dft", "known_error": "On alloys and other crystals with few anions or none in our tests, it missed measured formation enthalpies by 0.05 eV per atom and volumes by 1.5% on average. Its competing phases and elements may have used any of our builds. Put on one zero, their energies agreed within 0.13 meV per atom in nine of ten, but about one magnetic run in fifty ended in another state."}, "notes": ["A learned potential took the relaxation's first steps, and DFT finished it. No distortion of lower symmetry was looked for, except any that an order of spins or orbitals brings, so the crystal may be unstable against one.", "The values with spin–orbit coupling rest on a further run, with no atom moved. All the others leave it out.", "The hull is built from a list of measured and predicted phases of these elements, in the same method. Most of those were relaxed by a learned potential and then loosely by DFT, which in a few left the potential's cell as it was.", "In our tests the cohesive energies of 22 transition metals missed by 0.4 eV per atom on average, and a compound carries its elements' errors in proportion.", "The states at the Fermi level are averaged over about 0.1 eV.", "A label such as Al1 counts that element's sites, in the structure's order.", "The formation energy is relative to fcc Sr (ferromagnetic in r²SCAN, unlike the real metal; the moments lower that metal by about 8 meV per Sr atom), fcc Pt, fcc Au and fcc Al.", "Our list of phases has no other structure of this formula, so none was compared."], "structure": {"origin_choice": 2, "cell": {"a": 4.483, "c": 10.215}, "sites": [["Sr", "2c", 0.25, 0.25, 0.25], ["Pt", "2c", 0.25, 0.25, 0.6227], ["Au", "2a", 0.75, 0.25, 0], ["Al", "2b", 0.75, 0.25, 0.5], ["Al", "2c", 0.25, 0.25, 0.8677]], "relaxed_in": "r²SCAN", "before_relaxation": {"source": "a calculated one from the Open Quantum Materials Database", "space_group": "P4/nmm", "origin_choice": 2, "cell": {"a": 4.521, "c": 10.228}, "sites": [["Sr", "2c", 0.25, 0.25, 0.2519], ["Pt", "2c", 0.25, 0.25, 0.6212], ["Au", "2a", 0.75, 0.25, 0], ["Al", "2b", 0.75, 0.25, 0.5], ["Al", "2c", 0.25, 0.25, 0.866]]}}, "values": {"formation_energy_eV_per_atom": -0.88, "energy_above_hull_meV_per_atom": 41, "cohesive_energy_eV_per_atom": 4.5, "band_gap_eV": 0.0, "states_at_fermi_level_per_eV_per_atom": 0.51, "unenhanced_sommerfeld_coefficient_mJ_per_K2_per_mol_of_atoms": 1.2, "density_g_per_cm3": 8.63, "volume_Å3_per_atom": 20.53, "magnetic_order": "none", "formation_energy_with_spin_orbit_eV_per_atom": -0.881, "band_gap_with_spin_orbit_eV": 0.0, "states_at_fermi_level_with_spin_orbit_per_eV_per_atom": 0.49, "dimensions_of_bonding": 3, "is_polar": false, "nearest_neighbours_Å": {"Pt–Al": 2.5, "Au–Al": 2.62, "Sr–Al": 3.39}, "neighbours": {"Sr": "8 Al (4 at 3.39 and 4 at 3.40 Å), 4 Au at 3.40 Å and 4 Pt at 3.43 Å", "Pt": "5 Al (1 at 2.50 and 4 at 2.57 Å) and 4 Sr at 3.43 Å", "Au": "4 Al at 2.62 Å, 4 Au at 3.17 Å and 4 Sr at 3.40 Å [distorted cuboctahedron]", "Al1": "4 Pt at 2.57 Å, 4 Al at 3.17 Å and 4 Sr at 3.40 Å", "Al2": "1 Pt at 2.50 Å, 4 Au at 2.62 Å and 4 Sr at 3.39 Å"}, "lowest_mixture_of_other_formulas": [{"formula": "Sr2Pt9Al16", "space_group": "Immm", "share_of_atoms": 0.6, "formation_energy_eV_per_atom": -1.007, "structure_is_by_analogy": true}, {"formula": "SrAu", "space_group": "P2_1/m", "share_of_atoms": 0.222, "formation_energy_eV_per_atom": -0.822, "structure_is_from": "the Materials Project"}, {"formula": "SrAu2Al", "space_group": "Pnma", "share_of_atoms": 0.178, "formation_energy_eV_per_atom": -0.754, "structure_is_by_analogy": true}], "energy_above_that_mixture_meV_per_atom": 41}, "notes_on_the_results": {"notes": ["No lower state came from starting with parallel spins."]}, "run_times": {"relaxation_and_ground_state": ["The learned potential PET-MAD, first guess at the structure, which DFT may not use (10 atoms): 13 s on 4 vCPUs (AMD EPYC).", "r²SCAN single point, 5 runs (10 atoms): from 11 s (192 k-points, light settings) to 20 s (192 k-points, spin-polarised, light settings) on 4 vCPUs (AMD EPYC), summing to 81 s.", "r²SCAN relaxation (10 atoms, 192 k-points, 6 steps): 10 s on 16 vCPUs (AMD EPYC).", "r²SCAN single point with band energies (10 atoms, 216 k-points, bands at 121 k-points): 11 s on 16 vCPUs (AMD EPYC).", "r²SCAN single point with density of states (10 atoms, 147 k-points, 1,176-point k-mesh for the density of states): 7 s on 16 vCPUs (AMD EPYC).", "r²SCAN+SOC single point with density of states (10 atoms, 147 k-points, 1,176-point k-mesh for the density of states): 27 s on 16 vCPUs (AMD EPYC).", "Together these used 21 vCPU-minutes."]}}